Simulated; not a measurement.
{"step": "Al(N(CH3)2)2* → Al(N(CH3)2)* + N(CH3)2*", "face": "IrAl(110)", "about": "Part of a network of reactions for the thermal atomic layer deposition of IrAl on itself. The slab was cut from the crystal at rev-vdW-DF2's lattice (a = 3.006 Å), and is 6.5 Å thick, with its lowest 50% of atoms held and Al and Ir outermost. In rev-vdW-DF2 it had the lowest surface energy, by only 1 to 3%, of 8 endings of 5 low-index faces that aren't polar, each in its smallest cell, at chemical potentials midway between those of the film's equilibria with its two neighbouring solids. In rev-vdW-DF2's tests of this slab with Cl, CO and an adatom, a finer k-mesh than the energies' moved an energy of adsorption by up to 0.04 eV (2.2%), a wider cell (where the site was the same) by 0.02 eV (1.0%), and more held layers by 0.08 eV (4.1%), where the percentages are of those energies' mean size.", "method": "Plane-wave PAW DFT in our DFT code. rev-vdW-DF2 made the structures and vibrations, from starts that learned potentials proposed, and r²SCAN+rVV10, optB88-vdW and RPBE are single points on those structures. optB88-vdW is close kin to rev-vdW-DF2, so their agreement shows little, and RPBE has no dispersion, so it binds large fragments too weakly. A star marks what is adsorbed. Each fragment is alone in its cell on a clean face, where a film that grows is crowded and rough. Energies are electronic, with no zero-point energy unless they say so. The slab is Al32Ir32, with its lowest 32 atoms held, in a cell of 1.02 nm² by 25 Å, with a dipole correction. Its k-mesh is 2×2 shifted for structures and 3×3 for energies, which are extrapolated from a Gaussian smearing of 0.2 eV. Each energy had a search for lower electronic states. rev-vdW-DF2's also tested for a magnet, and the other methods have spin only where it found one. Wavenumbers are with the slab held still, so by the reduced mass the stretch of a bond to one of its atoms is too low, by up to about half where that atom is much the lighter. Reactants and products are each at their lowest found, and apart, from runs that aren't among those timed here. Atoms count as bonded within 1.22 times the sum of their covalent radii plus 0.1 Å, and hollows of different stacking aren't told apart.", "search": "The learned potential PET-MAD began 18 scans and 40 guesses with the bonds half made, and refined the lowest, which it also tried at 24 other places. Another learned potential climbed from 32 copies of the lowest tops. DFT tried 1 of the lowest paths, and a lower one may exist. Moves between sites and conformers are taken to be faster than the step. One calculator jumped between all these structures, which is the likely cause of any warning on its trajectory's energy.", "known_errors": ["Against 15 barriers of small molecules on Ru, Rh, Ir and NiAl, derived from measurements (three are those of functionals that match molecular beams, one of them RPBE), the mean absolute error was 0.41 eV (46% of the mean size) in rev-vdW-DF2, 0.50 (55%) in r²SCAN+rVV10, 0.35 (39%) in optB88-vdW and 0.16 (18%) in RPBE. On average rev-vdW-DF2 put the 7 from the gas 0.56 eV (77%) too low, the 5 splittings on the surface 0.29 eV (31%) too low and the 3 recombinations 0.28 eV (22%) too high. In rev-vdW-DF2, 29 differences between them of over 0.2 eV (0.87 on average) were 58% off, and 86% had the right sign. So rev-vdW-DF2 missed our pass mark (0.2 eV and 25%, with differences under 50% off and 85% right in sign). RPBE met it. Trends between faces are barely tested. No measured case had a halogen, a precursor or a large ligand, or was on Mo or a silicide.", "In all 26 whole reactions that were checked against tabulated enthalpies (of metal halides, carbonyls and RuO₄), all four methods put the way from the gaseous precursor to the film too far uphill, by a mean 1.6 to 1.9 eV a molecule (47% to 57% of the mean size). Their spread doesn't show this error, and how it's shared among the steps is unknown.", "A random 162 steps were searched again on PET-MAD alone, about three times as hard and from another seed. In rev-vdW-DF2 its top was over 0.1 eV lower (about 14% of a typical barrier) in 24, and that much higher in 11. Only 10 of the lower ones were converged saddles that lead to the products, and those were at most 0.5 eV lower.", "As a test of the program alone, VASP made r²SCAN+rVV10 single points on the same structures for 1099 steps of smaller fragments without spin. Its barriers differed from our DFT code's by a mean 0.004 eV (0.6% of their mean size), and by at most 0.03."], "outcome": "The top is a saddle that was converged on DFT's forces, with a negative curvature along its mode. DFT relaxations from its two sides gave the structures before and after it. Those could stop at 0.05 eV/Å, so either may be a shelf and no true minimum.", "top_above_the_reactants_eV": {"rev-vdW-DF2": 0.99, "r²SCAN+rVV10": 0.93, "optB88-vdW": 1.06, "RPBE": 0.82, "range": "0.24 eV, 25% of their mean size (0.13 eV without RPBE)"}, "reaction_energy_eV": {"rev-vdW-DF2": 0.54, "r²SCAN+rVV10": 0.43, "optB88-vdW": 0.66, "RPBE": 0.31, "range": "0.35 eV, 72% of their mean size (0.23 eV without RPBE)", "signs": "agree"}, "rates": {"about": "By transition-state theory, at kT/h over the highest in free energy of the top and the two sides, with no tunnelling, diffusion or count of equivalent paths. Where two fragments meet, a constant is per site, and is to be multiplied by both coverages. The adsorbate's atoms vibrate harmonically on a rigid slab, with imaginary modes and those under 50 cm⁻¹ raised to that, which understates the entropy of what is loosely bound.", "°C": [200, 300, 400], "forward": {"rev-vdW-DF2_zero_point_change_to_the_top_eV": -0.06, "rev-vdW-DF2_prefactor_over_the_top_at_300_°C_per_s": "5.8e+13", "log10_rate_constant_per_s": {"rev-vdW-DF2": [3.8, 5.6, 6.9], "r²SCAN+rVV10": [4.5, 6.2, 7.3], "optB88-vdW": [3.1, 5.1, 6.4], "RPBE": [5.7, 7.2, 8.2], "range": [2.6, 2.1, 1.8], "range_without_RPBE": [1.4, 1.1, 0.9]}}, "backward": {"rev-vdW-DF2_zero_point_change_to_the_top_eV": -0.02, "rev-vdW-DF2_prefactor_over_the_top_at_300_°C_per_s": "4.2e+12", "log10_rate_constant_per_s": {"rev-vdW-DF2": [8.0, 8.9, 9.5], "r²SCAN+rVV10": [7.5, 8.4, 9.1], "optB88-vdW": [8.6, 9.3, 9.9], "RPBE": [7.5, 8.4, 9.0], "range": [1.1, 0.9, 0.9], "range_without_RPBE": [1.1, 0.9, 0.8]}}}, "in_rev-vdW-DF2": {"apart": {"Al(N(CH3)2)2*": "Al to 2 Al and 2 Ir; N to 1 Al (×2)", "Al(N(CH3)2)*": "Al to 2 Al and 2 Ir", "N(CH3)2*": "N to 1 Al and 1 Ir"}, "along_the_path": {"before": {"eV_against_the_top_on_the_structures_mesh": -1.06, "parting_Al1–N15_Å": 1.91, "bonded": "Al to 2 Al and 2 Ir; N to 1 Al (×2)"}, "top": {"eV_against_the_top_on_the_structures_mesh": 0.0, "parting_Al1–N15_Å": 2.62, "bonded": "Al to 2 Al and 2 Ir; N to 1 Al"}, "after": {"eV_against_the_top_on_the_structures_mesh": -0.36, "parting_Al1–N15_Å": 3.45, "bonded": "Al to 2 Al and 2 Ir; N to 1 Al and 1 Ir"}}, "at_the_top": {"bonds_to_the_slab_Å": {"Al1–Ir(s)": [2.47, 2.48], "Al1–Al(s)": [2.69, 2.95], "N15–Al(s)": [1.97]}, "own_bonds_Å": {"Al1–N6": 1.79, "C2–N6": 1.45, "N6–C7": 1.45, "C11–N15": 1.47, "N15–C16": 1.47}, "bader_charge_e": 0.62, "bader_charges_e": {"Al1": 2.05, "C2": 0.35, "N6": -1.42, "C7": 0.35, "C11": 0.3, "N15": -1.29, "C16": 0.31}, "work_function_eV": {"clean": 5.22, "with_it": 4.37}, "d_band_centre_of_the_bonded_atoms_when_clean_eV": -1.69, "largest_move_of_a_slab_atom_Å": 0.14, "wavenumbers_cm-1": "173i 49 60 67 101 130 137 154 178 181 226 244 247 255 267 276 292 326 384 483 652 891 974 1009 1056 1058 1077 1095 1109 1121 1161 1190 1258 1370 1387 1397 1400 1417 1419 1420 1427 1431 1446 1450 1468 2849 2850 2855 2878 2887 2889 2912 2942 2947 2966 2975 2976", "structure_Å": "Al1 0.00 0.00 1.79; C2 1.34 0.47 4.27; H3 0.91 1.01 5.14; H4 2.13 -0.21 4.67; H5 1.84 1.21 3.63; N6 0.34 -0.26 3.53; C7 -0.32 -1.29 4.31; H8 -1.04 -1.85 3.70; H9 0.41 -2.02 4.72; H10 -0.88 -0.86 5.17; C11 -2.99 1.46 2.74; H12 -3.57 2.34 3.09; H13 -3.67 0.83 2.15; H14 -2.66 0.89 3.63; N15 -1.83 1.87 1.95; C16 -1.02 2.77 2.78; H17 -1.55 3.72 2.98; H18 -0.05 3.01 2.30; H19 -0.79 2.29 3.75; Al(s) -1.70 1.21 0.10; Al(s) 1.86 -1.35 -0.05; Ir(s) 0.96 1.13 -0.19; Ir(s) -0.79 -1.31 -0.15"}}, "run_times": ["a search for a fragment's poses with the learned potential PET-MAD (83 atoms): 463 s on 16 vCPUs (AMD EPYC).", "a search for a step's saddles with the learned potential PET-MAD (83 atoms): 632 s on 16 vCPUs (Intel Xeon).", "rev-vdW-DF2 search for a saddle and its ends in our DFT code, with the learned potential PET-MAD choosing the steps (83 atoms): 419 s on 16 vCPUs (AMD EPYC).", "rev-vdW-DF2 relaxation of a slab in our DFT code (64 atoms): 18 s on 16 vCPUs (AMD EPYC).", "rev-vdW-DF2 single point on a slab in our DFT code, with a search for lower electronic states, 3 runs (64 to 83 atoms): 13 to 511 s each on 16 vCPUs (AMD EPYC, Intel Xeon).", "r²SCAN+rVV10 single point on a slab in our DFT code, with a search for lower electronic states, 2 runs (64 to 83 atoms): 79 to 103 s each on 16 vCPUs (AMD EPYC).", "optB88-vdW single point on a slab in our DFT code, with a search for lower electronic states, 2 runs (64 to 83 atoms): 30 to 35 s each on 16 vCPUs (AMD EPYC).", "RPBE single point on a slab in our DFT code, with a search for lower electronic states, 2 runs (64 to 83 atoms): 19 to 26 s each on 16 vCPUs (AMD EPYC).", "searches for saddles and their ends with a learned potential, and not DFT (83 atoms): 21 s on one shared H100.", "rev-vdW-DF2 force constants of an adsorbate by finite differences in our DFT code, 4 runs (83 atoms): 245 to 926 s each on 16 vCPUs (AMD EPYC, Intel Xeon)."]}